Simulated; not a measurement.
{"formula": "CoSi64", "space_group": "P-43m", "property": "relaxed structure and formation energy", "method": {"name": "r²SCAN", "program": "dft", "known_error": "On magnetic metals in our tests, it missed measured formation enthalpies by 0.08 eV per atom and volumes by 2% on average. Its competing phases and elements may have used any of our builds. Put on one zero, their energies agreed within 0.13 meV per atom in nine of ten, but about one magnetic run in fifty ended in another state."}, "notes": ["A learned potential took the relaxation's first steps, and DFT finished it. No distortion of lower symmetry was looked for, except any that an order of spins or orbitals brings, so the crystal may be unstable against one.", "The hull is built from a list of measured and predicted phases of these elements, in the same method. Most of those were relaxed by a learned potential and then loosely by DFT, which in a few left the potential's cell as it was.", "In our tests the cohesive energies of 22 transition metals missed by 0.4 eV per atom on average, and a compound carries its elements' errors in proportion.", "A label such as Si1 counts that element's sites, in the structure's order.", "The formation energy is relative to ferromagnetic fcc Co (lower in r²SCAN than its usual form) and diamond Si.", "Our list of phases has no other structure of this formula, so none was compared.", "r²SCAN puts the magnetic metals Cr, Fe and Co too low in energy beside many of their compounds, so one that has been made can seem unstable, most of all where that element is among its competing phases. In our tests, the formation energies of CoSb, Co₂P, Zr₂Co, HfCo₂, FeGe, FeSi and Cr₃Si lay about 0.1 to 0.2 eV per atom above measured ones, but those of Pt's alloys with Cr or Fe (CrPt₃, FePt, FePt₃ and Fe₃Pt) lay about as far below.", "r²SCAN can give a metal moments that are too large, or that the real one lacks, and can choose the wrong order."], "caution": "Some of these results are doubtful; see the notes after them.", "structure": {"cell": {"a": 10.887}, "sites": [["Co", "1a", 0, 0, 0], ["Si", "4e", 0.1271, 0.1271, 0.1271], ["Si", "4e", 0.2514, 0.2514, 0.2514], ["Si", "4e", 0.6249, 0.6249, 0.6249], ["Si", "4e", 0.7498, 0.7498, 0.7498], ["Si", "6f", 0.2493, 0, 0], ["Si", "6g", 0.2501, 0.5, 0.5], ["Si", "12h", 0.2495, 0.5, 0], ["Si", "12i", 0.1251, 0.1251, 0.6258], ["Si", "12i", 0.3753, 0.3753, 0.1246]], "relaxed_in": "r²SCAN", "before_relaxation": {"source": "a calculated one from the Open Quantum Materials Database", "space_group": "P-43m", "cell": {"a": 10.926}, "sites": [["Co", "1a", 0, 0, 0], ["Si", "4e", 0.1272, 0.1272, 0.1272], ["Si", "4e", 0.2514, 0.2514, 0.2514], ["Si", "4e", 0.6249, 0.6249, 0.6249], ["Si", "4e", 0.7497, 0.7497, 0.7497], ["Si", "6f", 0.2486, 0, 0], ["Si", "6g", 0.2501, 0.5, 0.5], ["Si", "12h", 0.2494, 0.5, 0], ["Si", "12i", 0.125, 0.125, 0.626], ["Si", "12i", 0.3753, 0.3753, 0.1246]]}}, "values": {"formation_energy_eV_per_atom": 0.024, "energy_above_hull_meV_per_atom": 43, "cohesive_energy_eV_per_atom": 4.64, "band_gap_eV": 0.0, "states_at_fermi_level_per_eV_per_atom": 0.04, "unenhanced_sommerfeld_coefficient_mJ_per_K2_per_mol_of_atoms": 0.09, "density_g_per_cm3": 2.39, "volume_Å3_per_atom": 19.85, "magnetic_order": "ferromagnetic", "kind_of_order_is_decided_in_this_method": false, "net_moment_μB_per_formula_unit": 1.07, "dimensions_of_bonding": 3, "is_polar": false, "nearest_neighbours_Å": {"Si–Si": 2.34, "Co–Si": 2.4}, "neighbours": {"Co": "10 Si (4 at 2.40 and 6 at 2.71 Å)", "Si1": "4 Si (1 at 2.34 and 3 at 2.37 Å) and 1 Co at 2.40 Å", "Si2, Si3, Si4, Si6, Si7, Si8 and Si9": "4 Si at 2.34 to 2.36 Å [tetrahedron]", "Si5": "4 Si (2 at 2.36 and 2 at 2.37 Å) and 1 Co at 2.71 Å"}, "lowest_mixture_of_other_formulas": [{"formula": "Si", "share_of_atoms": 0.954}, {"formula": "CoSi2", "space_group": "Fm-3m", "share_of_atoms": 0.046, "formation_energy_eV_per_atom": -0.401, "structure_is_from": "the Materials Project"}], "energy_above_that_mixture_meV_per_atom": 43}, "notes_on_the_results": {"notes": ["The states at the Fermi level are averaged over about 0.1 eV. Its bands overlap so little that this average may be what gives it most of them, so they and the Sommerfeld coefficient are only rough.", "The magnetic order is undecided, since the lowest states are too close to rank with confidence.", "A distortion to a lower symmetry shifts atoms by up to 0.01 Å, which is averaged out in the structure that is given.", "Any gap is under 0.05 eV, as the valence and conduction bands touch or nearly do."]}, "run_times": {"relaxation_and_ground_state": ["The learned potential PET-OMat, first guess at the structure, which DFT may not use (65 atoms): 10 s on 4 vCPUs (AMD EPYC).", "r²SCAN single point, 4 runs: from 35 s (65 atoms, 3×3×3 k-mesh, spin-polarised) to 94 s (65 atoms, 32 k-points, spin-polarised, light settings) on 4 vCPUs, summing to 4.2 min.", "r²SCAN single point, 6 runs (spin-polarised): from 66 s (130 atoms, 16 k-points, light settings) to 7.0 min (130 atoms, 128 k-points) on 16 vCPUs (AMD EPYC), summing to 18 min.", "r²SCAN single point, 2 runs (130 atoms, spin-polarised): 5 s (16 k-points, light settings) and 19 s (128 k-points) on one H100 GPU.", "r²SCAN relaxation, 2 runs (spin-polarised, 4 steps): 6 s (65 atoms, 32 k-points) and 8 s (130 atoms, 16 k-points) on one H100 GPU.", "r²SCAN relaxation (130 atoms, 16 k-points, spin-polarised, 4 steps): 1.8 min on 16 vCPUs (AMD EPYC).", "r²SCAN single point with band energies, 2 runs (65 atoms, 180 k-points, spin-polarised): 3.4 min (bands at 11 k-points) and 3.5 min (bands at 43 k-points) on 16 vCPUs.", "r²SCAN single point with band energies (65 atoms, 180 k-points, bands at 16 k-points, spin-polarised): 11 s on one H100 GPU.", "Together these used 7.3 vCPU-hours and 49 s of an H100."]}}